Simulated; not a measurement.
{"subject": "Diffusion of one Mn adatom at a B step (with a triangular microfacet) of Zn(0001)", "series": ["Adatoms at a B step (with a triangular microfacet) of Zn(0001), in which the adatom changes", "Mn adatoms at a B step (with a triangular microfacet) of metals' close-packed faces, in which the substrate's metal changes"], "substrate": "The cell has Zn₁₀₈ and one adatom, in 7.78 × 18.63 Å at 90°, and is 25.9 Å high. It was cut from the hcp crystal (a = 2.594 Å in r²SCAN+rVV10, and r²SCAN+rVV10's c/a of 1.881), with close-packed rows along x, and its lowest 54 atoms are held. The slab is the vicinal (1 0 -1 8) face, whose straight steps have no kinks and lie only four or five rows apart. The clean slab was relaxed in each semilocal method, also from one random shake, which found nothing lower by over 0.02 eV. No other reconstruction was tried, whatever the real face does.", "method": {"r²SCAN+rVV10": "Plane-wave PAW in the DFT code, with a cutoff of 510 eV (the middle of a smooth one), 4 × 2 k-points shifted off Γ, Gaussian smearing of 0.15 eV extrapolated to zero, and a dipole correction. Spin is collinear, with a free moment. Each site and saddle is converged to 0.03 eV/Å on DFT's own forces, and each saddle's DFT curvature along its path is negative or nearly zero, unless a doubt says otherwise. Forces had an SCF tolerance of 1e-6 eV an atom, which is looser than the default. Each energy had the default, and the program's search for lower electronic states.", "PBEsol": "Converged in the same way at its own lattice constant (+0.1%), with a cutoff of 420 eV. r²SCAN+rVV10's points didn't give its barriers, so it had a search of its own, from those paths.", "RPBE": "Converged in the same way at its own lattice constant (+3.2%), with a cutoff of 420 eV. r²SCAN+rVV10's points didn't give its barriers, so it had a search of its own, from those paths.", "search": "The learned potential PET-OMat-S v1.0.0, corrected to this case's 26 r²SCAN+rVV10 points, proposed the structures. From 18 unlike places it found 1 site and traced 1 path between sites. Exchange with the surface's atoms isn't covered. Every energy here is DFT's, but which sites a saddle joins, and the stability of each point in other directions, rest on that corrected potential.", "left_out": "The energies have no zero-point or thermal part, and no spin–orbit coupling. The cell is neutral, and the surface has no defects but those named."}, "known_errors": ["Against 5 measured barriers along steps, r²SCAN+rVV10's median error is 35% (0.27 eV), and against 10 measured Ehrlich–Schwoebel barriers it is 0.15 eV (120% of their mean size), with 0.68 eV the worst. PBEsol's are 39% and 136%, and RPBE's 30% and 98%. Always guessing the median measured value would err by 18% and 0.05 eV (44%), so both miss our marks. It was noticed afterwards that one measured descent probably counts from a trap at the step's brink. Counted so, r²SCAN+rVV10's median error falls to 0.10 eV (85%), which still misses. Real steps have kinks, at which descent can be easier. On flat faces, mostly of metals, r²SCAN+rVV10's barriers have a median error of 26% against 87 measurements, which misses our mark of 20%.", "Against 26 measured adsorption energies of metal atoms, nearly all on metals, r²SCAN+rVV10's median error is 26% (0.53 eV; always guessing the measured median gives 15%), and it binds too strongly in 21. That misses our mark of 10%.", "A harder search from other starts, begun on another potential, was made for 7 random cases of this sort (1 slower one had not ended, and may do worse). It changed none of 27 barriers by over 0.03 eV, and 1 more had a value in only one of the searches. Rearranged structures are only met by chance, and it met one over 0.1 eV below the usual search's lowest in none of those cases.", "In 4 random cases at steps, one more layer with a finer k-mesh and more vacuum changed barriers by a mean of 0.02 eV (4% of their mean size) and at most 0.05 eV, and adsorption energies by a mean of 0.01 eV (1% or less of their mean size) and at most 0.01 eV. It changed one case's Ehrlich–Schwoebel barriers by more, from +0.09 to -0.06 eV by a hop, and from -0.07 to -0.16 by exchange. Wider terraces weren't tried. "], "meanings": "An adsorption energy is from the clean slab and the free atom, and is negative where the atom binds. The terrace's hop runs along the step, between the first and second rows behind the edge's own. A barrier for descending counts from the lowest site at the brink, or from the terrace's if the brink has none. An Ehrlich–Schwoebel barrier is the descent's saddle less that of the terrace's hop. In an exchange the adatom takes the place of an atom of the edge, and pushes it out to the step's foot. Exchange on the terrace and along the foot isn't covered, though on some (100) faces it is the terrace's easier move.", "doubts": ["Some of these results are doubtful; see the notes after them."], "energies_eV": {"barrier for hopping along the step's foot": {"r²SCAN+rVV10": 0.244}, "adsorption energy at the step's foot": {"r²SCAN+rVV10": -2.678, "PBEsol": -3.022, "RPBE": -2.124}, "adsorption energy in the rearranged structure": {"r²SCAN+rVV10": -2.811}}, "not_found": ["r²SCAN+rVV10 has no barrier for hopping on the terrace, as its search found no stable site or no path for that.", "PBEsol has no barrier for hopping on the terrace, as its search found no stable site or no path for that.", "RPBE has no barrier for hopping on the terrace, as its search found no stable site or no path for that.", "PBEsol has no barrier for hopping along the step's foot, as it didn't converge on a saddle at the top of the path.", "RPBE has no barrier for hopping along the step's foot, as it didn't converge on a saddle at the top of the path.", "r²SCAN+rVV10 has no barrier for descending by a hop, as the paths that were tried lead down into a rearranged structure.", "PBEsol has no barrier for descending by a hop, as its search found no stable site or no path for that.", "RPBE has no barrier for descending by a hop, as its search found no stable site or no path for that."], "agreement_between_methods": ["The adsorption energy at the step's foot spans 0.898 eV among these 3 methods, or 34% of their mean size.", "They agree on the sign of each energy that more than one of them gives."], "sites_and_saddles_in_r²SCAN+rVV10": {"site at the step's foot": {"nearest_neighbours_A": "1 Zn at 2.60, 2 Zn at 2.61, 2 Zn at 2.65", "distance_beyond_the_edge's_row_A": 2.07, "height_over_the_edge's_row_A": -0.32, "most_displaced_atom_of_the_slab": "Zn, by 0.44 Å", "adatom's_Bader_charge_e": 0.54, "adatom's_Hirshfeld_moment_muB": 4.5, "cell's_moment_muB": 4.53, "change_in_the_work_function_eV": -0.14, "atoms_around_the_adatom_A": "Mn 0.00 0.00 0.00; Zn 0.00 -0.71 -2.50; Zn -1.29 -2.27 -0.01; Zn 1.29 -2.26 -0.01; Zn -1.31 1.50 -1.74; Zn 1.32 1.50 -1.74; Zn -2.55 -0.72 -1.66; Zn 2.55 -0.72 -1.66; Zn 0.00 3.54 -0.98"}, "saddle along the step's foot": {"nearest_neighbours_A": "1 Zn at 2.48, 1 Zn at 2.49, 2 Zn at 2.79", "distance_beyond_the_edge's_row_A": 2.28, "height_over_the_edge's_row_A": -0.3, "most_displaced_atom_of_the_slab": "Zn, by 0.42 Å", "adatom's_Bader_charge_e": 0.54, "adatom's_Hirshfeld_moment_muB": 4.66, "cell's_moment_muB": 4.56, "change_in_the_work_function_eV": -0.15, "adatom's_rough_share_of_the_motion_along_the_path": 0.82, "atoms_around_the_adatom_A": "Mn 0.00 0.00 0.00; Zn 0.00 -2.47 -0.15; Zn 0.00 1.40 -2.06; Zn 1.30 -0.91 -2.30; Zn -1.30 -0.91 -2.30; Zn 2.58 1.19 -1.58; Zn -2.58 1.19 -1.58; Zn 2.56 -2.20 -0.30; Zn -2.56 -2.20 -0.30; Zn 1.31 3.33 -1.05; Zn -1.31 3.33 -1.05"}, "rearranged structure": {"nearest_neighbours_A": "1 Zn at 2.51, 1 Zn at 2.56, 2 Zn at 2.64, 2 Zn at 2.68, 2 Zn at 2.84", "distance_beyond_the_edge's_row_A": 2.31, "height_over_the_edge's_row_A": -0.27, "most_displaced_atom_of_the_slab": "Zn, by 1.63 Å, with its neighbours 1 Zn at 2.49, 1 Zn at 2.51, 1 Zn at 2.54, 1 Zn at 2.58, 1 Zn at 2.61, 1 Zn at 2.63, 1 Mn at 2.64 Å", "adatom's_Bader_charge_e": 0.51, "adatom's_Hirshfeld_moment_muB": 4.05, "cell's_moment_muB": 3.59, "change_in_the_work_function_eV": -0.04, "atoms_around_the_adatom_A": "Mn 0.00 0.00 0.00; Zn 0.00 -2.50 -0.27; Zn 0.00 1.37 -2.17; Zn 2.60 0.23 -0.41; Zn -2.60 0.23 -0.41; Zn -1.29 2.35 -0.09; Zn 1.29 2.35 -0.09; Zn -1.29 -0.92 -2.35; Zn 1.29 -0.92 -2.35; Zn -2.56 -2.31 -0.27; Zn 2.56 -2.31 -0.27"}}, "clean_surface": {"work_function_eV": {"r²SCAN+rVV10": 4.28, "PBEsol": 4.26, "RPBE": 3.95}}, "free_atom": {"moment_muB": {"r²SCAN+rVV10": 5.0, "PBEsol": 5.0, "RPBE": 5.0}}, "notes_on_the_results": {"doubts": ["The search met a structure in which the atom has gone beneath the surface, or displaced or reacted with its atoms, and which is 0.13 eV lower in r²SCAN+rVV10 and 0.28 eV lower in RPBE. So any barriers are those of a metastable adatom, and the barrier to that structure, which wasn't calculated, may be lower.", "In r²SCAN+rVV10 a path between sites leads down into a rearranged structure, on the corrected potential. It wasn't counted as a hop, so the atom may well sink or react before it hops, and no rates are given.", "At the rearranged structure an atom far from the adatom has moved by 1.3 Å, so its energy probably depends on the cell's size."]}, "run_times": ["r²SCAN+rVV10 relaxation of a bulk metal in the DFT code (2 atoms): 10 s on 8 vCPUs (AMD EPYC).", "r²SCAN+rVV10 relaxation of a clean slab (108 atoms): 412 s on 16 vCPUs (AMD EPYC).", "search for sites and paths on the learned potential PET-OMat-S v1.0.0 (109 atoms): 294 s on 8 vCPUs (AMD EPYC).", "r²SCAN+rVV10 single points that steer the search in the DFT code, 6 runs (109 atoms): 13 to 27 s each on one H100.", "search for sites and paths on the learned potential PET-OMat-S v1.0.0, corrected to the DFT points so far, 11 runs (109 atoms): 67 to 373 s each on 8 vCPUs (AMD EPYC, Intel Xeon).", "r²SCAN+rVV10 points that settle a minimum, and its search for lower states, in the DFT code, 2 runs (109 atoms): 75 to 82 s each on one H100.", "r²SCAN+rVV10 points that settle a saddle, and its search for lower states, in the DFT code (109 atoms): 73 s on one H100.", "r²SCAN+rVV10 single point of a clean slab, with the search for lower states, in the DFT code (108 atoms): 24 s on one H100.", "r²SCAN+rVV10 states of a free atom in the DFT code (1 atoms): 39 s on 8 vCPUs (AMD EPYC).", "r²SCAN+rVV10 single points for the adatom's vibrations in the DFT code, 2 runs (109 atoms): 55 to 58 s each on one H100.", "PBEsol relaxation of a bulk metal in the DFT code (2 atoms): 8 s on 8 vCPUs (AMD EPYC).", "PBEsol relaxation of a clean slab, 2 runs (108 atoms): 30 to 215 s each on 16 vCPUs (AMD EPYC).", "PBEsol single point of a clean slab, with the search for lower states, in the DFT code (108 atoms): 244 s on 16 vCPUs (AMD EPYC).", "PBEsol states of a free atom in the DFT code (1 atoms): 10 s on 8 vCPUs (AMD EPYC).", "PBEsol points that settle a minimum, and its search for lower states, in the DFT code (109 atoms): 39 s on one H100.", "PBEsol points that settle a saddle, and its search for lower states, in the DFT code, 3 runs (109 atoms): 30 to 98 s each on one H100.", "PBEsol single points that steer the search in the DFT code, 3 runs (109 atoms): 12 to 17 s each on one H100.", "RPBE relaxation of a bulk metal in the DFT code (2 atoms): 8 s on 8 vCPUs (AMD EPYC).", "RPBE relaxation of a clean slab, 2 runs (108 atoms): 67 to 287 s each on 16 vCPUs (AMD EPYC).", "RPBE single point of a clean slab, with the search for lower states, in the DFT code (108 atoms): 259 s on 16 vCPUs (AMD EPYC).", "RPBE states of a free atom in the DFT code (1 atoms): 13 s on 8 vCPUs (AMD EPYC).", "RPBE points that settle a minimum, and its search for lower states, in the DFT code, 2 runs (109 atoms): 42 to 48 s each on one H100.", "RPBE points that settle a saddle, and its search for lower states, in the DFT code, 3 runs (109 atoms): 32 to 47 s each on one H100.", "RPBE single points that steer the search in the DFT code (109 atoms): 22 s on one H100."]}